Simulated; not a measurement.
{"formula": "CaFeCuC", "space_group": "P4/nmm", "property": "relaxed structure and formation energy", "method": {"name": "r²SCAN", "program": "dft", "known_error": "On magnetic metals in our tests, it missed measured formation enthalpies by 0.08 eV per atom and volumes by 2% on average. Its competing phases and elements may have used any of our builds. Put on one zero, their energies agreed within 0.13 meV per atom in nine of ten, but about one magnetic run in fifty ended in another state."}, "notes": ["A learned potential took the relaxation's first steps, and DFT finished it. No distortion of lower symmetry was looked for, except any that an order of spins or orbitals brings, so the crystal may be unstable against one.", "The hull is built from a list of measured and predicted phases of these elements, in the same method. Most of those were relaxed by a learned potential and then loosely by DFT, which in a few left the potential's cell as it was.", "In our tests the cohesive energies of 22 transition metals missed by 0.4 eV per atom on average, and a compound carries its elements' errors in proportion.", "The states at the Fermi level are averaged over about 0.1 eV.", "Our list of phases has no other structure of this formula, so none was compared.", "r²SCAN puts the magnetic metals Cr, Fe and Co too low in energy beside many of their compounds, so one that has been made can seem unstable, most of all where that element is among its competing phases. In our tests, the formation energies of CoSb, Co₂P, Zr₂Co, HfCo₂, FeGe, FeSi and Cr₃Si lay about 0.1 to 0.2 eV per atom above measured ones, but those of Pt's alloys with Cr or Fe (CrPt₃, FePt, FePt₃ and Fe₃Pt) lay about as far below."], "caution": "Some of these results are doubtful; see the notes after them.", "structure": {"origin_choice": 2, "cell": {"a": 3.434, "c": 9.851}, "sites": [["Ca", "2c", 0.25, 0.25, 0.2471], ["Fe", "2a", 0.75, 0.25, 0], ["Cu", "2b", 0.75, 0.25, 0.5], ["C", "2c", 0.25, 0.25, 0.9148]], "relaxed_in": "r²SCAN", "before_relaxation": {"source": "a calculated one from the Alexandria database", "space_group": "P4/nmm", "origin_choice": 2, "cell": {"a": 3.456, "c": 9.91}, "sites": [["Ca", "2c", 0.25, 0.25, 0.2444], ["Fe", "2a", 0.75, 0.25, 0], ["Cu", "2b", 0.75, 0.25, 0.5], ["C", "2c", 0.25, 0.25, 0.9154]]}}, "values": {"formation_energy_eV_per_atom": 0.049, "energy_above_hull_meV_per_atom": 204, "cohesive_energy_eV_per_atom": 4.51, "band_gap_eV": 0.0, "states_at_fermi_level_per_eV_per_atom": 0.48, "unenhanced_sommerfeld_coefficient_mJ_per_K2_per_mol_of_atoms": 1.14, "density_g_per_cm3": 4.9, "volume_Å3_per_atom": 14.52, "magnetic_order": "antiferromagnetic", "kind_of_order_is_decided_in_this_method": false, "net_moment_μB_per_formula_unit": 0.0, "dimensions_of_bonding": 3, "is_polar": false, "nearest_neighbours_Å": {"Fe–C": 1.91, "Cu–Cu": 2.43, "Ca–C": 2.91}, "neighbours": {"Ca": "4 C at 2.91 Å, 4 Fe at 2.98 Å and 4 Cu at 3.03 Å [1 more C at 3.27 Å]", "Fe": "4 C at 1.91 Å, 4 Fe at 2.43 Å and 4 Ca at 2.98 Å", "Cu": "4 Cu at 2.43 Å and 4 Ca at 3.03 Å", "C": "4 Fe at 1.91 Å and 4 Ca at 2.91 Å"}, "shortest_distances_of_other_pairs_Å": {"Ca–Ca": 3.43}, "lowest_mixture_of_other_formulas": [{"formula": "Ca2C3", "space_group": "C2/m", "share_of_atoms": 0.417, "formation_energy_eV_per_atom": -0.28, "structure_is_from": "our own calculations"}, {"formula": "CaCu5", "space_group": "P6/mmm", "share_of_atoms": 0.25, "formation_energy_eV_per_atom": -0.115, "structure_is_from": "the Materials Project"}, {"formula": "Fe", "share_of_atoms": 0.25}, {"formula": "CaCu", "space_group": "P2_1/m", "share_of_atoms": 0.083, "formation_energy_eV_per_atom": -0.108, "structure_is_from": "the Materials Project"}], "energy_above_that_mixture_meV_per_atom": 204}, "notes_on_the_results": {"notes": ["Through its 4 C, Ca shares edges with 4 Ca and 4 Fe, and corners with 4 Ca (Ca–C–Ca 113°) and 8 Fe. Through its 4 C, Fe shares edges with 4 Ca and 4 Fe, and corners with 8 Ca and 4 Fe (Fe–C–Fe 128°). That count leaves out Cu.", "The formation energy is relative to fcc Ca, ferromagnetic bcc Fe, fcc Cu and graphite.", "The magnetic order is undecided, since the lowest states are too close to rank with confidence. DFT often gives a metal weak moments that the real one lacks, so this one's may not be real."]}, "run_times": {"relaxation_and_ground_state": ["The learned potential PET-OMat, first guess at the structure, which DFT may not use (8 atoms): 8 s on 4 vCPUs (AMD EPYC).", "r²SCAN single point, 15 runs: from 7 s (8 atoms, 300 k-points, light settings) to 59 s (8 atoms, 768 k-points, spin-polarised) on 4 vCPUs, summing to 6.2 min.", "r²SCAN single point, 9 runs (spin-polarised, light settings): from 9 s (16 atoms, 128 k-points) to 39 s (32 atoms, 72 k-points) on 16 vCPUs (AMD EPYC), summing to 3.2 min.", "r²SCAN relaxation, 5 runs (8 atoms, spin-polarised): from 18 s (324 k-points, 7 steps) to 40 s (324 k-points, 10 steps) on 16 vCPUs (AMD EPYC), summing to 2.2 min.", "r²SCAN relaxation (8 atoms, 324 k-points, 4 steps): 15 s on 4 vCPUs (Intel Xeon).", "r²SCAN single point with band energies (8 atoms, 768 k-points, bands at 196 k-points, spin-polarised): 27 s on 16 vCPUs (AMD EPYC).", "Together these used 2.0 vCPU-hours."]}}